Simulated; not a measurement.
{"formula": "Ba2Zn3Sb2O2", "space_group": "I4/mmm", "property": "plasma frequency and Fermi velocity", "method": {"name": "r²SCAN", "program": "The DFT code and BoltzTraP2 26.3.1", "known_error": "In our tests on 28 metals, its plasma frequencies missed the measured ones by 13% in the median and were mostly too high, most of all in the magnets Fe and FeSn, at 1.7 and 2.6 times the measured."}, "notes": ["BoltzTraP2 interpolated the bands from 684 irreducible k-points. The sums over the Fermi surface are at 300 K, without spin–orbit coupling. The plasma frequency is Drude's, unscreened. All electrons are taken to have one mean free path λ, which isn't calculated. Correlations that make electrons heavier are left out."], "caution": "Some of these results are doubtful; see the notes after them.", "values": {"plasma_frequency_eV": 0.5, "rms_fermi_velocity_1e5_m_per_s": 2.95, "resistivity_times_mean_free_path_1e-16_ohm_m2": 650, "lowest_plasma_frequency_eV": 0.17, "highest_plasma_frequency_eV": 0.61, "resistivity_times_mean_free_path_along_best_axis_1e-16_ohm_m2": 463, "resistivity_times_mean_free_path_along_worst_axis_1e-16_ohm_m2": null}, "structure": {"cell": {"a": 4.298, "c": 20.866}, "sites": [["Ba", "4e", 0, 0, 0.4174], ["Zn", "2a", 0, 0, 0], ["Zn", "4d", 0, 0.5, 0.25], ["Sb", "4e", 0, 0, 0.171], ["O", "4c", 0, 0.5, 0]], "relaxed_in": "r²SCAN", "starting_structure": "a calculated one from the Alexandria database"}, "ground_state": {"method": "r²SCAN", "program": "dft", "energy_above_hull_meV_per_atom": 65, "magnetic_order": "none"}, "notes_on_the_results": {"notes": ["The plasma frequency is 0.61 eV in the ab plane and 0.17 along c, with a root mean square of 0.50. On their own k-mesh, these sums have 0.024 states per eV and atom at the Fermi level.", "The resistivity times λ is 463 × 10⁻¹⁶ Ω m² in the ab plane and 3400 along c, with a harmonic mean of 650. A product of over 999 isn't given as a value, since it is only rough, and the k-mesh's noise can make it far too low.", "A plasma frequency under 0.2 eV may be mostly the k-mesh's noise.", "In this method it has few carriers, whose number rests on a slight overlap of the bands, so these figures are only rough.", "The remaining notes are on the crystal's structure and ground state.", "The ground state's bands, in r²SCAN, touch or overlap only slightly, and that functional can close a real gap."]}, "run_times": {"this_property": ["r²SCAN single point with band energies (9 atoms, 243 k-points, bands at 60 k-points): 24 s on 4 vCPUs (AMD EPYC).", "r²SCAN single point with band energies, 6 runs (9 atoms, 243 k-points): from 9 s (bands at 264 k-points) to 19 s (bands at 684 k-points) on 16 vCPUs (AMD EPYC), summing to 74 s.", "BoltzTraP2, band interpolation and Boltzmann transport, 4 runs (9 atoms, 4 bands): from 4 s (108 irreducible k-points) to 7 s (684 irreducible k-points) on 4 vCPUs (AMD EPYC), summing to 20 s.", "Together these used 23 vCPU-minutes."]}}